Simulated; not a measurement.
{"film": "Rh", "face": "Rh(111)", "precursor": "Rh(MeCp)(chd)", "co_reactants": ["HI", "H2"], "abbreviations": {"MeCpH": "1-methylcyclopentadiene, C6H8", "MeCp": "methylcyclopentadienyl, C6H7", "chd": "1,3-cyclohexadiene, C6H8", "C6H6": "benzene, C6H6"}, "about": "A calculated cycle of thermal atomic layer deposition (ALD), in growth on one face of the film itself, so it says nothing of nucleation on another material. Its values are calculated, and use a measurement only where they say so. The precursor and the process may never have been tried, and volatility wasn't calculated. * marks an adsorbed species, (g) a gas and (s) a solid. Formulas show which atoms are joined, and no multiple bonds.", "caveat": "In rev-vdW-DF2's tests of this slab with Cl, CO and an adatom, a finer k-mesh than the energies' moved an energy of adsorption by up to 0.01 eV (0.6%), a wider cell (where the site was the same) by 0.04 eV (2.1%), and more held layers by 0.06 eV (3.0%), where the percentages are of those energies' mean size. The clean slab has no moment in rev-vdW-DF2, but r²SCAN+rVV10 has a magnetic state that is 3 meV an atom lower, which isn't used.", "series": ["Thermal ALD on Rh(111) with HI and then H2, in which the metal's precursor changes", "Thermal ALD on Rh(111) from Rh(MeCp)(chd), in which the co-reactant changes", "Thermal ALD from Rh(MeCp)(chd) and HI and then H2, in which the film or its face changes"], "conditions": "Rh(MeCp)(chd) at 10 Pa for 2 s, then HI at 100 Pa for 10 s, then H2 at 100 Pa for 10 s, each followed by 5 s in vacuum.", "method": {"slab": "The slab was cut from the crystal at rev-vdW-DF2's lattice (a = 3.811 Å), and is 6.6 Å thick, with its lowest 50% of atoms held.", "dft": "Plane-wave PAW DFT in our DFT code. Each adsorbed fragment and each step was calculated alone on a slab about 11 to 14 Å wide. Learned potentials proposed poses and paths, and rev-vdW-DF2 gave the structures and the adsorbates' harmonic vibrations. r²SCAN+rVV10, optB88-vdW and RPBE are single points on those. optB88-vdW is close kin to rev-vdW-DF2, so their agreement shows little. RPBE has no dispersion, and can leave a molecule unbound on those structures, which acts as a false barrier to its landing, so its kinetics means little for bulky precursors. r²SCAN+rVV10 would make this slab a magnet, so for states with a moment it ran without spin, and rev-vdW-DF2's change with spin was added. ", "network": "The steps were listed by rule: the loss of each ligand, the scissions of small fragments, chosen transfers of H and of ligands, and the ways to volatile products. A step outside that list may be faster. A metal complex or silane that any of our cycles doses is taken only in the pose in which it lands, even where a step makes it on the face. Some have a form that is lower by 0.2 to about 2 eV, so such a step can be far too slow. A larger ligand breaks down only by the one or two routes that a rough search with the learned potential PET-MAD found easiest, and takes H in one order. That choice matters: for one Ru precursor, adding other cycles' carbon fragments cut the growth 7 to 600 times, and the precursor's own deposition thousands of times.", "rates": "Harmonic transition-state theory, on the adsorbates' own modes less a saddle's lowest, with those under 50 cm⁻¹ raised to that, and ideal gases with their full entropy. There's no tunnelling, and equivalent paths count once. Diffusion and a molecule's landing in its adsorbed state are assumed to have no barrier. An atom joins or leaves a solid, with no barrier, as a bare adatom. On a flat face a lone one usually lies well above the solid, so the last ligand may leave more easily at a real step or island. A metal atom can also do so with one of the face's O, as at a kink, and in a further run with one halogen. Either can give etching, which may or may not be real. Where DFT's layers of a compound film's own elements, or of Al or Zn, gather into islands, atoms also pass straight between those and the solids, which can speed etching as well as growth, though a step's values are a lone adatom's. Other atoms first have to leave theirs.", "simulation": "Our own mean-field rate equations, with 15 sites a nm² and nothing fitted to measurements, ran from the clean face for up to 100 cycles. Residues can go on building up for thousands, so even a growth that isn't marked as still changing may later fall, or stop. By-products never return, one with a metal, Si or B but no C or H leaves no faster than its vapour pressure in that functional allows (where it isn't also a reactant, and the calculated solids and 100 Pa of O2 can make it up; RPBE's is often many powers of ten above the others', and can give false etching), and the face keeps its structure. In a cycle, residues stay on top and block the face, and a solid that their chemical potentials favour is only noted. The precursor was also run by itself, on the steps that all its cycles on this face share, and once more with its metal's carbides, nitrides, oxides and phosphides free to grow and one atomic layer of the film within reach. Any carbon of its own can also become graphite, with no barrier, in a third such run, and in no other. In those three its own O, and its N except on a nitride, are crowded as its other fragments are. No other solid has a surface of its own, so the model can miss the growth of an oxide that ends a real window. The cycles ended sooner only where they repeated exactly, or were very slow to integrate. Any others are marked as still changing if their deposit varied by over 5% plus 0.005 atoms a nm² in the last 30, unless they swing. A swing's mean can depend on the time steps. Bare foreign adatoms that are under 1e-20 a site name no solid, unless the face also holds islands of them, or bare carbon chains.", "crowding": "A fragment's binding weakens as in DFT's layers of it, or of one with the same two or more atoms other than H, and steeply beyond the densest, which a small cell can make too sharp for a large ligand. Any other, and NH3, is raised by the layer's spreading pressure times its van der Waals footprint, and if it's volatile by at most its binding. Any attraction in DFT's layers is left out, unless single atoms gather into islands. A gas with a calculated vapour pressure counts as volatile above 1e-4 Pa, a sharp switch that can itself start or stop the growth. Only this cycle's own layers lend their curves, so another cycle on this face may crowd the same fragment differently. A molecule that may lie on top of the layer takes almost no room, so one that evaporates slowly can pile up past a layer. A metal complex's saddle is raised as its reactants are, and any other by the mean of its two sides. There are no hydrogen bonds between unlike species, so NH3 and H2O are hindered too much. In 5678 of our rev-vdW-DF2 calculations of a fragment or a saddle in a layer of another, made after this rule was chosen, the mean rise was 0.52 eV, and 0.80 eV by this rule, whose mean error was 0.50 eV (77% of the rises' mean size). 40% of those layers were of O, CO, Cl or F, and 75% on pure metals. A full layer can jam, since a step's products need their whole size in it, which can give a false lack of growth. Growth can be very sensitive to those sizes: making one residue 7% smaller cut one cycle's a hundredfold, and giving fragments that differ only in H their own sizes, in place of one, moved some onsets by over 200 K, in several functionals alike. The model also assumes that H crowds only H, that bare metal atoms crowd only each other, that a co-reactant's own O, N, halogen, Si, B, Al or Zn species crowd only each other (but for O beside a halide or oxide precursor), and that all the rest crowd each other. In DFT's layers those groups do crowd each other. The assumption stands in for a real layer's defects and for reactions on top of it, so the groups' amounts can add up to more than a real face holds. One further run has a single group. Where a layer was calculated in two cells, and its lone fragment binds more strongly in the wider one than in the narrower, that gain is left out, as is any smaller repulsion."}, "checks_against_measurements": ["This model missed our pass mark against published processes (70% of each outcome right, and temperatures within 50 K, better than guessing their median and 75% in order). So did an earlier version, whose cases guided its changes. It ran at its own doses, on flat faces, and is fitted to no case, but wasn't built blind to any. Growth counted, self-limited or not, at any temperature that the paper tried, unless one foreign solid stayed favoured. The figures are rev-vdW-DF2's. Its new cases are too few for a pass. Of 6 processes that grew the metal, it grew it in 3, but all of those are just old cases with one more dose. In 6 that grew an oxide or a nitride, it grew no metal, but nothing else either. For 7 precursors, its temperatures of decomposition were a mean 219 K from the published ones (42% of the absolute temperature; +162 K with its sign), or 120 K (23%; +40 K) if their carbon can become graphite, against 85 K for guessing their median. Many of the published ones are only upper bounds, and one is disputed. On the old cases, which are no test of the changes, it grew the metal in 19 of the 24 that did (RPBE in 4, and rev-vdW-DF2 in 2 if every adsorbate crowds every other), and wrongly in 3 of the 11 that didn't. It was off by 78 K (16%; +58 K) in 18 lowest reported temperatures of growth, against 47 K for guessing, and by 267 K (50%; +255 K) in 8 of decomposition, or 126 K (24%; +37 K) with graphite, against 86 K. Temperatures outside 50 to 650 °C count as those ends, and without graphite 9 of the 15 precursors didn't decompose below 650 °C. Most of the processes that grew the metal burn the ligands of Ru, Rh or Ir, and none confirms the model's growth from a chloride, or of a silicide or an aluminide.", "Against the tabulated enthalpies of 26 whole reactions of 12 precursors (halides, carbonyls and RuO₄), for each molecule of precursor, the mean absolute error was 1.57 eV (47% of the mean size) in rev-vdW-DF2, 1.59 (47%) in r²SCAN+rVV10, 1.94 (57%) in optB88-vdW and 1.76 (52%) in RPBE. Every one was too far uphill in every method, so the methods' spread doesn't show this error. VASP repeated three of them in all but RPBE, and was a further 0.05 to 0.36 eV uphill (2% to 13% of the error). In rev-vdW-DF2, 93 differences between them of over 0.3 eV (5.1 on average) were 15% off, and 95% had the right sign. So rev-vdW-DF2 missed our pass mark (0.5 eV and 15%). For 3 that burn two precursors' ligands, the mean absolute error was 5.53 eV (8.9% of the mean size) in rev-vdW-DF2, 4.46 (7.1%) in r²SCAN+rVV10, 5.67 (9.1%) in optB88-vdW and 4.88 (7.8%) in RPBE. So rev-vdW-DF2 missed our pass mark (the same).", "Against 15 barriers of small molecules on Ru, Rh, Ir and NiAl, derived from measurements (three are those of functionals that match molecular beams, one of them RPBE), the mean absolute error was 0.41 eV (46% of the mean size) in rev-vdW-DF2, 0.50 (55%) in r²SCAN+rVV10, 0.35 (39%) in optB88-vdW and 0.16 (18%) in RPBE. On average rev-vdW-DF2 put the 7 from the gas 0.56 eV (77%) too low, the 5 splittings on the surface 0.29 eV (31%) too low and the 3 recombinations 0.28 eV (22%) too high. In rev-vdW-DF2, 29 differences between them of over 0.2 eV (0.87 on average) were 58% off, and 86% had the right sign. So rev-vdW-DF2 missed our pass mark (0.2 eV and 25%, with differences under 50% off and 85% right in sign). RPBE met it. Trends between faces are barely tested. No measured case had a halogen, a precursor or a large ligand, or was on Mo or a silicide.", "Against 9 binding energies of H, O and small molecules on Ru, Rh and Ir, derived from measurements, the mean absolute error was 0.33 eV (29% of the mean size) in rev-vdW-DF2, 0.49 (43%) in r²SCAN+rVV10, 0.33 (29%) in optB88-vdW and 0.29 (25%) in RPBE. In rev-vdW-DF2, all of them were too strong. RPBE's error is mostly that of NH₃ and two alkanes, which it binds too weakly or not at all. In rev-vdW-DF2, 7 differences between them of over 0.2 eV (0.61 on average) were 25% off, and 100% had the right sign. So rev-vdW-DF2 missed our pass mark (0.2 eV and 25%, with differences under 50% off and 85% right in sign). Trends between faces are barely tested. No measured case had a halogen, a precursor or a large ligand, or was on Mo or a compound."], "this_network": {"fragments": 74, "steps": {"with a saddle": 88, "with no saddle on their lowest proposed path": 2, "with an estimated top": 1, "dropped, since a fragment of theirs falls apart by itself": 1}, "layers": 9}, "how_steps_are_given": "Each functional's list is the reaction energy and the barrier (electronic, in eV), and log10 of the rate constant per second at 200, 300 and 400 °C. All are for the bare face, and count from reactants that lie apart, so crowding changes them. A rate is the constant times each reactant's coverage, and a landing's is for one site at its dose's pressure. The bonds and the prefactor are rev-vdW-DF2's, and the prefactor goes with the electronic barrier at 300 °C. The lists of fastest steps rank only scissions, chosen transfers and desorption, and not additions or most other reverse steps, which may be faster.", "cycle": {"simulation": "rev-vdW-DF2's at 400 °C", "outcome": "self-limited growth", "its last cycle's balance for each Rh atom, to two figures, without traces but with side reactions, which an endless supply of gas can make huge": "Rh(MeCp)(chd)(g) + 40000 HI(g) → Rh(s) + 0.36 C6H6(g) + 0.25 C2H4(g) + 20000 H2(g) + 20000 I2(g) + 9.3 CH4(g) + 11 I(g)", "doubt": "For its gases to leave at 400 °C, the model's crowding has to weaken their binding: I2's by at least 2.2 eV and I's by at least 1.3 eV. On a real face they may stay, or react in another way.", "route": "One closed route along that cycle's net flows, for one unit of Rh. Others run beside it, so its net reaction needn't be the balance. On balance this route takes up no HI.", "net": {"reaction": "Rh(MeCp)(chd)(g) + 33/2 H2(g) → Rh(s) + 12 CH4(g)", "electronic energy, and free energy at 200, 300 and 400 °C with each gas at 1 bar, in eV": {"rev-vdW-DF2": [-13.08, -8.25, -7.75, -7.19], "r²SCAN+rVV10": [-14.68, -9.85, -9.35, -8.79], "optB88-vdW": [-13.1, -8.27, -7.77, -7.21], "RPBE": [-14.59, -9.76, -9.26, -8.71]}, "agreement": "The functionals agree on the sign at 300 °C, where they differ by up to 1.60 eV, or 19% of its mean size.", "by_other_methods": {"about": "Enthalpy at 298 K, partly from measurement. The gases and the solid's free atoms are in each method, in Gaussians, with rev-vdW-DF2's vibrations. The atoms condense by their elements' measured enthalpies of sublimation (CRC Handbook, 2000), and a compound forms from its elements in rev-vdW-DF2. It has no spin–orbit coupling, whose lowering of a heavy atom would put deposition further downhill. No rate or simulation uses it. Against the tabulated enthalpies of 12 reductions of gaseous halides and oxides by H₂, the mean absolute error was 0.46 eV (20% of the mean size) in ωB97M-V, 0.55 (23%) in ωB97M(2) and 0.35 (15%) in CCSD(T). So ωB97M-V missed our pass mark (0.5 eV and 15%). On the 26 reactions by which the slabs' methods were checked, the mean absolute error was 0.72 eV (21% of the mean size) in ωB97M-V, 0.85 (25%) in ωB97M(2) and 0.32 (9.4%) in CCSD(T). On the 3 that burn ligands, the mean absolute error was 1.68 eV (2.7% of the mean size) in ωB97M-V, 1.68 (2.7%) in ωB97M(2) and 0.32 (2.1%) in CCSD(T) (on the 1 that gave a value). No scored case had Rh or Ir.", "enthalpy_at_25_°C_eV": {"CCSD(T)": -11.52, "ωB97M-V": -12.43, "ωB97M(2)": -11.65}}}, "doses": [{"dose": "Rh(MeCp)(chd)", "sum": "Rh(MeCp)(chd)(g) → Rh(s) + CCHCHCHC* + 7/4 CCHCHC* + 17/4 H2(g)", "steps": [{"step": "Rh(MeCp)(chd)(g) → Rh(MeCp)(chd)*", "rev-vdW-DF2": [-1.35, 0.0, 3.7, 3.7, 3.6], "r²SCAN+rVV10": [-1.73, 0.0, 3.7, 3.7, 3.6], "optB88-vdW": [-1.36, 0.0, 3.7, 3.7, 3.6], "RPBE": [0.51, 0.51, -6.1, -5.1, -4.3]}, {"step": "Rh(MeCp)(chd)* → Rh(cyclo[C(CH2)CHCHCHCH])(chd)* + H*", "rev-vdW-DF2": [-2.24, 0.35, 10.3, 10.7, 11.1], "r²SCAN+rVV10": [-2.54, 0.31, 10.7, 11.1, 11.4], "optB88-vdW": [-2.16, 0.45, 9.2, 9.9, 10.3], "RPBE": [-1.04, 0.53, 8.4, 9.1, 9.7], "bonds_at_the_saddle": "C–H 1.43 Å", "log10_prefactor": 13.8}, {"step": "Rh(cyclo[C(CH2)CHCHCHCH])(chd)* → Rh(chd)* + cyclo[C(CH2)CHCHCHCH]*", "note": "Its lowest proposed path had no saddle. Any further barrier is the height of a pose on that path over the lowest one.", "rev-vdW-DF2": [-0.29, 0.21, 10.7, 11.1, 11.3], "r²SCAN+rVV10": [-0.23, 0.2, 10.8, 11.1, 11.4], "optB88-vdW": [-0.29, 0.21, 10.7, 11.1, 11.3], "RPBE": [-0.85, 0.18, 11.0, 11.3, 11.6], "log10_prefactor": 12.9}, {"step": "Rh(chd)* → Rh(cyclo[CH2CHCHCHCHCH])* + H*", "rev-vdW-DF2": [-0.45, 0.58, 6.8, 7.7, 8.3], "r²SCAN+rVV10": [-0.64, 0.51, 7.5, 8.3, 8.8], "optB88-vdW": [-0.33, 0.63, 6.2, 7.2, 7.9], "RPBE": [0.3, 1.04, 1.8, 3.5, 4.8], "bonds_at_the_saddle": "C–H 1.18 Å", "log10_prefactor": 12.7}, {"step": "Rh(cyclo[CH2CHCHCHCHCH])* → Rh* + cyclo[CH2CHCHCHCHCH]*", "note": "Its top is the highest of several saddles.", "rev-vdW-DF2": [-0.04, 0.8, 4.4, 5.8, 6.9], "r²SCAN+rVV10": [-0.05, 0.88, 3.5, 5.1, 6.2], "optB88-vdW": [-0.01, 0.79, 4.4, 5.9, 6.9], "RPBE": [0.1, 0.73, 5.1, 6.4, 7.3], "bonds_at_the_saddle": "Rh–C 2.10 Å", "log10_prefactor": 12.8}, {"step": "cyclo[CH2CHCHCHCHCH]* → C6H6* + H*", "rev-vdW-DF2": [-0.6, 0.34, 10.4, 10.8, 11.2], "r²SCAN+rVV10": [-0.66, 0.33, 10.4, 10.9, 11.2], "optB88-vdW": [-0.53, 0.43, 9.5, 10.1, 10.5], "RPBE": [-0.47, 0.44, 9.3, 10.0, 10.4], "bonds_at_the_saddle": "C–H 1.51 Å", "log10_prefactor": 13.8}, {"step": "cyclo[C(CH2)CHCHCHCH]* → cyclo[C(CH)CHCHCHCH]* + H*", "rev-vdW-DF2": [0.47, 0.96, 4.2, 5.7, 6.8], "r²SCAN+rVV10": [0.44, 0.96, 4.2, 5.7, 6.8], "optB88-vdW": [0.59, 1.08, 2.9, 4.7, 5.9], "RPBE": [0.59, 1.08, 2.9, 4.7, 5.9], "bonds_at_the_saddle": "C–H 1.65 Å", "log10_prefactor": 14.2}, {"step": "C6H6* → cyclo[CCHCHCHCHCH]* + H*", "rev-vdW-DF2": [0.63, 1.13, 3.0, 4.9, 6.2], "r²SCAN+rVV10": [0.56, 1.11, 3.2, 5.1, 6.4], "optB88-vdW": [0.72, 1.22, 2.1, 4.1, 5.5], "RPBE": [0.7, 1.21, 2.2, 4.2, 5.6], "bonds_at_the_saddle": "C–H 1.72 Å", "log10_prefactor": 14.8}, {"step": "cyclo[C(CH)CHCHCHCH]* → cyclo[C(C)CHCHCHCH]* + H*", "rev-vdW-DF2": [-0.03, 0.57, 8.2, 9.1, 9.7], "r²SCAN+rVV10": [-0.13, 0.51, 8.8, 9.6, 10.1], "optB88-vdW": [0.06, 0.65, 7.3, 8.4, 9.1], "RPBE": [0.05, 0.63, 7.5, 8.5, 9.2], "bonds_at_the_saddle": "C–H 1.58 Å", "log10_prefactor": 14.1}, {"step": "cyclo[CCHCHCHCHCH]* → cyclo[CCCHCHCHCH]* + H*", "rev-vdW-DF2": [0.38, 1.03, 4.0, 5.8, 7.1], "r²SCAN+rVV10": [0.47, 1.14, 2.8, 4.8, 6.2], "optB88-vdW": [0.28, 0.94, 5.0, 6.6, 7.8], "RPBE": [-0.12, 0.56, 9.0, 9.9, 10.6], "bonds_at_the_saddle": "C–H 1.47 Å", "log10_prefactor": 14.8}, {"step": "cyclo[CCCHCHCHCH]* → CCHCHCHCHC*", "rev-vdW-DF2": [-0.56, 0.77, 5.6, 6.9, 7.9], "r²SCAN+rVV10": [-0.77, 0.78, 5.4, 6.8, 7.8], "optB88-vdW": [-0.36, 0.84, 4.8, 6.3, 7.3], "RPBE": [-0.05, 0.8, 5.2, 6.6, 7.6], "bonds_at_the_saddle": "C–C 1.95 Å", "log10_prefactor": 13.7}, {"step": "cyclo[C(C)CHCHCHCH]* → cyclo[C(C)CCHCHCH]* + H*", "rev-vdW-DF2": [0.6, 1.14, 3.0, 4.9, 6.2], "r²SCAN+rVV10": [0.61, 1.19, 2.4, 4.4, 5.8], "optB88-vdW": [0.59, 1.13, 3.1, 5.0, 6.3], "RPBE": [0.45, 1.01, 4.3, 6.0, 7.2], "bonds_at_the_saddle": "C–H 1.63 Å", "log10_prefactor": 14.9}, {"step": "cyclo[C(C)CCHCHCH]* → CCHCHCHCC*", "rev-vdW-DF2": [-0.41, 0.73, 6.2, 7.6, 8.5], "r²SCAN+rVV10": [-0.42, 0.79, 5.5, 7.0, 8.0], "optB88-vdW": [-0.47, 0.71, 6.4, 7.7, 8.6], "RPBE": [-0.63, 0.57, 7.9, 9.0, 9.7], "bonds_at_the_saddle": "C–C 1.94 Å", "log10_prefactor": 13.9}, {"step": "CCHCHCHCHC* → CCHCHCCHC* + H*", "rev-vdW-DF2": [0.15, 0.88, 6.1, 7.5, 8.4], "r²SCAN+rVV10": [0.08, 0.96, 5.3, 6.8, 7.8], "optB88-vdW": [0.28, 0.93, 5.6, 7.1, 8.1], "RPBE": [0.29, 0.82, 6.7, 8.0, 8.9], "bonds_at_the_saddle": "C–H 1.54 Å", "log10_prefactor": 15.2}, {"step": "CCHCHCCHC* → CHCCHCHC* + C*", "times": "1/4", "rev-vdW-DF2": [0.24, 1.34, -0.4, 2.0, 3.8], "r²SCAN+rVV10": [0.23, 1.43, -1.3, 1.3, 3.1], "optB88-vdW": [0.16, 1.23, 0.8, 3.0, 4.6], "RPBE": [0.08, 1.16, 1.5, 3.6, 5.1], "bonds_at_the_saddle": "C–C 2.15 Å", "log10_prefactor": 13.8}, {"step": "CCHCHCCHC* → CCHCHC* + CHC*", "times": "3/4", "rev-vdW-DF2": [0.28, 1.46, -1.2, 1.5, 3.3], "r²SCAN+rVV10": [0.19, 1.47, -1.3, 1.4, 3.2], "optB88-vdW": [0.33, 1.51, -1.7, 1.0, 2.9], "RPBE": [0.28, 1.5, -1.6, 1.1, 3.0], "bonds_at_the_saddle": "C–C 1.95 Å", "log10_prefactor": 14.3}, {"step": "CCHCHCHCC* → CCHCHCHC* + C*", "rev-vdW-DF2": [-0.44, 0.83, 4.7, 6.1, 7.1], "r²SCAN+rVV10": [-0.67, 0.8, 4.9, 6.3, 7.3], "optB88-vdW": [-0.29, 0.92, 3.7, 5.3, 6.4], "RPBE": [-0.06, 0.98, 3.0, 4.7, 6.0], "bonds_at_the_saddle": "C–C 1.97 Å", "log10_prefactor": 13.4}, {"step": "CHCCHCHC* → CCHCHC* + CH*", "times": "1/4", "rev-vdW-DF2": [-0.42, 0.83, 4.2, 5.6, 6.7], "r²SCAN+rVV10": [-0.61, 0.8, 4.5, 5.9, 6.9], "optB88-vdW": [-0.27, 0.89, 3.6, 5.1, 6.3], "RPBE": [-0.22, 0.88, 3.6, 5.2, 6.3], "bonds_at_the_saddle": "C–C 2.35 Å", "log10_prefactor": 13.0}, {"step": "C* + H* → CH*", "times": "1/2", "rev-vdW-DF2": [-0.28, 0.74, 5.5, 6.9, 7.8], "r²SCAN+rVV10": [-0.17, 0.82, 4.7, 6.2, 7.3], "optB88-vdW": [-0.35, 0.74, 5.5, 6.9, 7.9], "RPBE": [-0.37, 0.73, 5.6, 7.0, 8.0], "bonds_at_the_saddle": "C–H 1.61 Å", "log10_prefactor": 13.4}, {"step": "CHC* + CH* → CHCHC*", "times": "3/4", "rev-vdW-DF2": [0.07, 1.21, 0.1, 2.3, 3.9], "r²SCAN+rVV10": [0.16, 1.35, -1.4, 1.2, 2.9], "optB88-vdW": [0.0, 1.17, 0.5, 2.7, 4.2], "RPBE": [0.01, 1.19, 0.3, 2.5, 4.1], "bonds_at_the_saddle": "C–C 2.00 Å", "log10_prefactor": 13.0}, {"step": "CHCHC* + C* → CCHCHC*", "times": "3/4", "rev-vdW-DF2": [-0.54, 0.99, 2.3, 4.2, 5.5], "r²SCAN+rVV10": [-0.39, 1.15, 0.7, 2.8, 4.3], "optB88-vdW": [-0.56, 1.0, 2.2, 4.1, 5.4], "RPBE": [-0.59, 0.99, 2.4, 4.2, 5.5], "bonds_at_the_saddle": "C–C 2.08 Å", "log10_prefactor": 12.9}, {"step": "2 H* → H2*, with no saddle by assumption", "times": "17/4", "note": "Many starts of H2* fell apart as they relaxed on the learned potential PET-MAD, so the simulation lets it split and rejoin with no saddle, beside any path that has one. DFT didn't test that.", "reaction_energy_eV": {"rev-vdW-DF2": 0.57, "r²SCAN+rVV10": 0.62, "optB88-vdW": 0.53, "RPBE": 0.53}}, {"step": "H2* → H2(g)", "times": "17/4", "rev-vdW-DF2": [0.47, 0.47, 9.4, 10.2, 10.7], "r²SCAN+rVV10": [0.65, 0.65, 7.4, 8.6, 9.3], "optB88-vdW": [0.39, 0.39, 10.3, 10.9, 11.3], "RPBE": [0.22, 0.22, 12.0, 12.3, 12.6], "log10_prefactor": 14.3}, {"step": "Rh* → Rh(s)", "reaction_energy_eV": {"rev-vdW-DF2": -1.55, "r²SCAN+rVV10": -1.62, "optB88-vdW": -1.47, "RPBE": -1.36}}]}, {"dose": "H2", "sum": "CCHCHCHC* + 7/4 CCHCHC* + 83/4 H2(g) → 12 CH4(g)", "steps": [{"step": "CCHCHCHC* → CHCHCHC* + C*", "rev-vdW-DF2": [0.58, 1.68, -4.7, -1.6, 0.5], "r²SCAN+rVV10": [0.44, 1.68, -4.7, -1.7, 0.5], "optB88-vdW": [0.71, 1.69, -4.8, -1.8, 0.4], "RPBE": [0.76, 1.72, -5.2, -2.0, 0.2], "bonds_at_the_saddle": "C–C 2.31 Å", "log10_prefactor": 13.1}, {"step": "H2(g) → H2*", "times": "83/4", "rev-vdW-DF2": [-0.47, 0.0, 5.8, 5.7, 5.7], "r²SCAN+rVV10": [-0.65, 0.0, 5.8, 5.7, 5.7], "optB88-vdW": [-0.39, 0.0, 5.8, 5.7, 5.7], "RPBE": [-0.22, 0.0, 5.8, 5.7, 5.7]}, {"step": "H2* → 2 H*", "times": "83/4", "rev-vdW-DF2": [-0.57, 0.02, 13.0, 13.1, 13.1], "r²SCAN+rVV10": [-0.62, 0.01, 13.0, 13.1, 13.1], "optB88-vdW": [-0.53, 0.04, 13.0, 13.1, 13.1], "RPBE": [-0.53, 0.03, 13.0, 13.1, 13.1], "bonds_at_the_saddle": "H–H 1.17 Å", "log10_prefactor": 13.3}, {"step": "CCHCHC* + H* → CHCHCHC*", "times": "7/4", "rev-vdW-DF2": [0.25, 0.58, 7.1, 8.2, 9.0], "r²SCAN+rVV10": [0.31, 0.62, 6.7, 7.8, 8.7], "optB88-vdW": [0.21, 0.58, 7.0, 8.1, 8.9], "RPBE": [0.23, 0.59, 7.0, 8.1, 8.9], "bonds_at_the_saddle": "C–H 1.57 Å", "log10_prefactor": 13.3}, {"step": "CHCHCHC* → CHCHC* + CH*", "times": "11/4", "rev-vdW-DF2": [0.0, 0.92, 3.6, 5.3, 6.4], "r²SCAN+rVV10": [-0.09, 0.96, 3.2, 4.9, 6.1], "optB88-vdW": [0.0, 0.94, 3.4, 5.1, 6.3], "RPBE": [-0.01, 0.94, 3.5, 5.1, 6.3], "bonds_at_the_saddle": "C–C 1.94 Å", "log10_prefactor": 13.4}, {"step": "CHCHC* → CHC* + CH*", "times": "11/4", "rev-vdW-DF2": [-0.07, 1.14, 2.0, 4.1, 5.5], "r²SCAN+rVV10": [-0.16, 1.19, 1.5, 3.6, 5.1], "optB88-vdW": [0.0, 1.17, 1.7, 3.8, 5.2], "RPBE": [-0.01, 1.18, 1.6, 3.7, 5.2], "bonds_at_the_saddle": "C–C 2.00 Å", "log10_prefactor": 14.1}, {"step": "CHC* + H* → C2H2*", "times": "11/4", "rev-vdW-DF2": [-0.27, 0.7, 6.0, 7.3, 8.3], "r²SCAN+rVV10": [-0.17, 0.75, 5.4, 6.8, 7.8], "optB88-vdW": [-0.4, 0.7, 6.0, 7.3, 8.3], "RPBE": [-0.39, 0.7, 6.0, 7.3, 8.2], "bonds_at_the_saddle": "C–H 1.61 Å", "log10_prefactor": 13.5}, {"step": "C2H2* → 2 CH*", "times": "11/4", "rev-vdW-DF2": [-0.46, 0.68, 6.0, 7.1, 8.0], "r²SCAN+rVV10": [-0.57, 0.65, 6.3, 7.4, 8.2], "optB88-vdW": [-0.4, 0.73, 5.4, 6.7, 7.6], "RPBE": [-0.4, 0.72, 5.5, 6.8, 7.7], "bonds_at_the_saddle": "C–C 2.31 Å", "log10_prefactor": 13.1}, {"step": "C* + H* → CH*", "values": "as above"}, {"step": "CH* + H* → CH2*", "times": "12", "rev-vdW-DF2": [0.59, 0.64, 6.3, 7.5, 8.4], "r²SCAN+rVV10": [0.65, 0.69, 5.7, 7.1, 8.0], "optB88-vdW": [0.56, 0.64, 6.3, 7.6, 8.4], "RPBE": [0.55, 0.62, 6.6, 7.8, 8.6], "bonds_at_the_saddle": "C–H 1.44 Å", "log10_prefactor": 13.2}, {"step": "CH2* + H* → CH3*", "times": "12", "rev-vdW-DF2": [0.18, 0.59, 6.7, 7.9, 8.7], "r²SCAN+rVV10": [0.23, 0.64, 6.1, 7.4, 8.3], "optB88-vdW": [0.12, 0.58, 6.8, 7.9, 8.8], "RPBE": [0.14, 0.58, 6.8, 7.9, 8.8], "bonds_at_the_saddle": "C–H 1.58 Å", "log10_prefactor": 13.1}, {"step": "CH3* + H* → CH4*", "times": "12", "rev-vdW-DF2": [0.05, 0.67, 6.7, 8.0, 9.0], "r²SCAN+rVV10": [0.22, 0.79, 5.3, 6.9, 8.1], "optB88-vdW": [-0.15, 0.57, 7.7, 8.9, 9.8], "RPBE": [-0.47, 0.44, 9.0, 10.0, 10.7], "bonds_at_the_saddle": "C–H 1.55 Å", "log10_prefactor": 13.9}, {"step": "CH4* → CH4(g)", "times": "12", "rev-vdW-DF2": [0.14, 0.14, 11.2, 11.3, 11.3], "r²SCAN+rVV10": [0.21, 0.21, 10.6, 10.8, 10.9], "optB88-vdW": [0.19, 0.19, 10.8, 10.9, 11.0], "RPBE": [-0.11, 0.0, 13.0, 13.1, 13.1], "log10_prefactor": 12.6}]}]}, "competing_reactions": {"fastest_steps_of_each_reactant_and_ligand": {"Rh(MeCp)(chd)*": [{"step": "Rh(MeCp)(chd)* → Rh(cyclo[C(CH2)CHCHCHCH])(chd)* + H*", "values": "as above"}, {"step": "Rh(MeCp)(chd)* → Rh(chd)* + (MeCp)*", "note": "Its top isn't a converged saddle, but is held where a learned potential's was.", "rev-vdW-DF2": [-2.11, 0.34, 8.5, 9.1, 9.5], "r²SCAN+rVV10": [-2.26, 0.36, 8.3, 8.9, 9.4], "optB88-vdW": [-2.11, 0.34, 8.5, 9.1, 9.6], "RPBE": [-1.68, 0.43, 7.6, 8.4, 8.9], "log10_prefactor": 12.1}, {"step": "Rh(MeCp)(chd)* → Rh(cyclo[CH2CHCHCHCHCH])(MeCp)* + H*", "rev-vdW-DF2": [-2.38, 0.72, 6.3, 7.4, 8.2], "r²SCAN+rVV10": [-2.69, 0.77, 5.7, 7.0, 7.8], "optB88-vdW": [-2.24, 0.74, 6.1, 7.3, 8.1], "RPBE": [-0.91, 0.61, 7.5, 8.4, 9.1], "bonds_at_the_saddle": "C–H 1.48 Å", "log10_prefactor": 13.8}, {"step": "Rh(MeCp)(chd)* → Rh(MeCp)(chd)(g)", "rev-vdW-DF2": [1.35, 1.35, 3.0, 5.4, 7.1], "r²SCAN+rVV10": [1.73, 1.73, -1.1, 2.1, 4.3], "optB88-vdW": [1.36, 1.36, 2.8, 5.3, 7.0], "RPBE": [-0.51, 0.0, 13.0, 13.1, 13.1], "log10_prefactor": 17.3}], "HI*": [{"step": "HI* → H* + I*", "note": "Its lowest proposed path had no saddle. Any further barrier is the height of a pose on that path over the lowest one.", "rev-vdW-DF2": [-2.03, 0.0, 13.0, 13.1, 13.1], "r²SCAN+rVV10": [-2.27, 0.0, 13.0, 13.1, 13.1], "optB88-vdW": [-1.93, 0.0, 13.0, 13.1, 13.1], "RPBE": [-1.83, 0.0, 13.0, 13.1, 13.1], "log10_prefactor": 13.1}, {"step": "HI* → HI(g)", "rev-vdW-DF2": [0.76, 0.76, 6.8, 8.0, 8.9], "r²SCAN+rVV10": [0.9, 0.9, 5.3, 6.9, 7.9], "optB88-vdW": [0.77, 0.77, 6.7, 8.0, 8.9], "RPBE": [0.15, 0.15, 13.0, 13.1, 13.1], "log10_prefactor": 14.7}], "H2*": [{"step": "H2* → 2 H*", "values": "as above"}, {"step": "H2* → H2(g)", "values": "as above"}], "(MeCp)*": [{"step": "(MeCp)* → cyclo[C(CH2)CHCHCHCH]* + H*", "rev-vdW-DF2": [-0.42, 0.38, 10.3, 10.8, 11.2], "r²SCAN+rVV10": [-0.51, 0.34, 10.8, 11.2, 11.5], "optB88-vdW": [-0.34, 0.47, 9.3, 10.0, 10.5], "RPBE": [-0.21, 0.56, 8.4, 9.3, 9.8], "bonds_at_the_saddle": "C–H 1.42 Å", "log10_prefactor": 14.1}], "chd*": [{"step": "chd* → cyclo[CH2CHCHCHCHCH]* + H*", "rev-vdW-DF2": [-0.62, 0.29, 10.2, 10.7, 11.1], "r²SCAN+rVV10": [-0.73, 0.28, 10.3, 10.8, 11.1], "optB88-vdW": [-0.52, 0.32, 9.9, 10.4, 10.8], "RPBE": [-0.45, 0.31, 10.0, 10.5, 10.9], "bonds_at_the_saddle": "C–H 1.14 Å", "log10_prefactor": 13.3}, {"step": "chd* → chd(g)", "rev-vdW-DF2": [2.4, 2.4, -7.2, -2.7, 0.4], "r²SCAN+rVV10": [2.81, 2.81, -11.5, -6.3, -2.7], "optB88-vdW": [2.3, 2.3, -6.1, -1.9, 1.1], "RPBE": [0.7, 0.7, 11.0, 12.2, 13.1], "log10_prefactor": 18.4}]}, "the_precursor_alone": {"about": "One dose and purge of the precursor on the clean face at 400 °C, in rev-vdW-DF2's simulation.", "gases_given_off_less_taken_up_per_nm2": {"H2(g)": 6.8, "Rh(MeCp)(chd)(g)": -1.7, "C6H6(g)": 0.38, "chd(g)": 0.0058}, "left_on_each_nm2": {"CCHCHC*": 2.4, "CCHCHCHC*": 1.7}, "one_of_its_routes": "Rh(MeCp)(chd)(g) → Rh(s) + C6H6(g) + CCHCHCHC* + 1/4 CCHCHC* + 11/4 H2(g)", "steps": [{"step": "Rh(MeCp)(chd)(g) → Rh(MeCp)(chd)*", "values": "as above"}, {"step": "Rh(MeCp)(chd)* → Rh(cyclo[C(CH2)CHCHCHCH])(chd)* + H*", "values": "as above"}, {"step": "Rh(cyclo[C(CH2)CHCHCHCH])(chd)* → Rh(chd)* + cyclo[C(CH2)CHCHCHCH]*", "values": "as above"}, {"step": "Rh(chd)* → Rh(cyclo[CH2CHCHCHCHCH])* + H*", "values": "as above"}, {"step": "Rh(cyclo[CH2CHCHCHCHCH])* → Rh* + cyclo[CH2CHCHCHCHCH]*", "values": "as above"}, {"step": "cyclo[CH2CHCHCHCHCH]* → C6H6* + H*", "values": "as above"}, {"step": "cyclo[C(CH2)CHCHCHCH]* → cyclo[C(CH)CHCHCHCH]* + H*", "values": "as above"}, {"step": "C6H6* → C6H6(g)", "rev-vdW-DF2": [2.39, 2.39, -7.8, -3.4, -0.4], "r²SCAN+rVV10": [2.81, 2.81, -12.3, -7.1, -3.5], "optB88-vdW": [2.21, 2.21, -5.9, -1.8, 1.0], "RPBE": [0.61, 0.61, 11.1, 12.2, 13.0], "log10_prefactor": 17.6}, {"step": "cyclo[C(CH)CHCHCHCH]* → cyclo[C(C)CHCHCHCH]* + H*", "values": "as above"}, {"step": "cyclo[C(C)CHCHCHCH]* → cyclo[C(C)CCHCHCH]* + H*", "values": "as above"}, {"step": "cyclo[C(C)CCHCHCH]* → CCHCHCHCC*", "values": "as above"}, {"step": "CCHCHCHCC* → CCHCHCHC* + C*", "values": "as above"}, {"step": "C* + H* → CH*", "times": "1/2", "values": "as above"}, {"step": "CH* + C* → CHC*", "times": "1/4", "rev-vdW-DF2": [0.45, 1.33, -1.1, 1.3, 3.1], "r²SCAN+rVV10": [0.57, 1.42, -2.1, 0.5, 2.4], "optB88-vdW": [0.45, 1.31, -1.0, 1.5, 3.2], "RPBE": [0.42, 1.3, -0.8, 1.6, 3.3], "bonds_at_the_saddle": "C–C 2.29 Å", "log10_prefactor": 13.0}, {"step": "CHC* + CH* → CHCHC*", "times": "1/4", "values": "as above"}, {"step": "CHCHC* + C* → CCHCHC*", "times": "1/4", "values": "as above"}, {"step": "2 H* → H2*, with no saddle by assumption", "times": "11/4", "values": "as above"}, {"step": "H2* → H2(g)", "times": "11/4", "values": "as above"}, {"step": "Rh* → Rh(s)", "values": "as above"}]}, "by_thermodynamics": {"about": "Each reactant's most favourable overall reaction by itself or with the film, whatever its rate, among the calculated solids and this network's gases, by rev-vdW-DF2's free energy at 300 °C.", "Rh(MeCp)(chd)": {"reaction": "Rh(MeCp)(chd)(g) → Rh(s) + 33/4 C(s) + 15/4 CH4(g)", "electronic energy, and free energy at 200, 300 and 400 °C with each gas at 1 bar, in eV": {"rev-vdW-DF2": [-4.95, -6.7, -7.03, -7.34], "r²SCAN+rVV10": [-5.11, -6.86, -7.19, -7.49], "optB88-vdW": [-5.15, -6.9, -7.22, -7.53], "RPBE": [-4.02, -5.77, -6.1, -6.41]}, "agreement": "The functionals agree on the sign at 300 °C, where they differ by up to 1.12 eV, or 16% of its mean size."}, "HI": {"reaction": "1/3 Rh(s) + HI(g) → 1/3 RhI3(s) + 1/2 H2(g)", "electronic energy, and free energy at 200, 300 and 400 °C with each gas at 1 bar, in eV": {"rev-vdW-DF2": [-0.74, -0.26, -0.17, -0.08], "r²SCAN+rVV10": [-0.83, -0.35, -0.25, -0.16], "optB88-vdW": [-0.85, -0.37, -0.28, -0.19], "RPBE": [-0.3, 0.19, 0.28, 0.37]}, "agreement": "The functionals disagree on the sign at 300 °C, where they differ by up to 0.56 eV, or 229% of its mean size."}, "H2": "none"}, "decomposition_in_the_gas": {"method": "Single points in Gaussian bases in our DFT code, on PBE0-D3(BJ) structures, for the single steps that a search with the learned potential OrbMol-v2 found likeliest. Saddles have transition-state theory's rates, and bonds that break without one a ceiling, from rejoining at every collision. The rates are for 10 Pa of the vapour in 100 Pa of N2, and are forward ones alone, so less is lost where the products rejoin. Surfaces, chains and routes of several steps aren't counted, and can be far faster. Against 5 measured rates of silanes' and aluminium alkyls' eliminations at high pressure, the rates were off by a mean factor of 18.1 in ωB97M-V, 19.8 in PBE0-D3(BJ) and 86.0 in r²SCAN-D4. As free-energy barriers, in ωB97M-V, 8 differences between them of over 0.2 eV (0.68 on average) were 29% off, and 100% had the right sign. So ωB97M-V missed our pass mark (tenfold, with differences under 50% off and 85% right in sign). No transition metal's rate was checked, nor the slowing at low pressure. These rates aren't in the simulation.", "Rh(MeCp)(chd)": {"fastest_at_400_°C": "Rh(MeCp)(chd) → Rh(MeCp) + chd", "doubts": ["A cyclic diene can pass its hydrogens to the metal and on to another ligand, or lose them as H2, in several steps, which the total lacks.", "Some of these results are doubtful; see the notes after them."], "log10 of a ceiling on the calculated channels' forward rate per second at 200, 300 and 400 °C": {"ωB97M-V": [-13.5, -7.5, -3.3], "PBE0-D3(BJ)": [-15.7, -9.3, -4.8], "r²SCAN-D4": [-18.0, -11.2, -6.4], "ωB97M(2)": [-20.7, -13.4, -8.3], "CCSD(T)": [-19.2, -12.2, -7.3]}, "notes_on_the_results": {"doubts": ["The fastest channel, Rh(MeCp)(chd) → Rh(MeCp) + chd, needs a change of spin, so its real rate may be lower by many powers of ten.", "ωB97M-V's energy of Rh(MeCp)(chd) → Rh(MeCp) + chd is 52 kJ/mol below CCSD(T)'s 373 (both electronic), so the main value is unsure."]}}, "HI": {"fastest_at_400_°C": "HI → H + I", "log10 of a ceiling on the calculated channels' forward rate per second at 200, 300 and 400 °C": {"ωB97M-V": [-24.1, -18.8, -15.0], "PBE0-D3(BJ)": [-24.3, -18.9, -15.1], "r²SCAN-D4": [-24.6, -19.2, -15.3], "ωB97M(2)": [-24.9, -19.4, -15.6], "CCSD(T)": [-25.1, -19.6, -15.7]}}, "H2": {"fastest_at_400_°C": "H2 → 2 H", "log10 of a ceiling on the calculated channels' forward rate per second at 200, 300 and 400 °C": {"ωB97M-V": [-39.8, -31.6, -25.8], "PBE0-D3(BJ)": [-38.0, -30.1, -24.5], "r²SCAN-D4": [-39.4, -31.3, -25.6], "ωB97M(2)": [-39.8, -31.6, -25.8], "CCSD(T)": [-40.2, -31.9, -26.1]}}}}, "simulated_growth": {"about": "Simulated every 25 °C. Growth is the metal's atoms a nm² in the last cycle, and counts from 0.15. It's unlimited, as in chemical vapour deposition, if it's over 30 or if a dose of the precursor by itself still deposits over a quarter as much after 200 to 1,900 s of it, on the shared steps, which lack any traps or routes that this cycle's add. That deposit may then still be changing, by tenfold or more. What one reactant deposits otherwise is named at about that share, and etching is a net loss of the metal. Such rates assume an endless supply of gas. Self-limited growth needn't be saturated, since the cycle may clear the residues that stop a reactant by itself. A window is where growth is self-limited, the metal's share of the deposit is within 9 at.% of the film's, the precursor doesn't go on depositing with its residues, and no foreign solid is named. One is named only if it's favoured at the end of every dose (in unlimited growth, of the precursor's), among the elements and the incomplete set of compounds, nearly all binary, that were calculated. The face also has to hold over one atom a nm² of each of its foreign elements, even if only in whole ligands, so a solid may be favoured within a window too. Of several, the one that gains most for each of its atoms is named, though another may be more stable. Wherever growth passed those tests as self-limited, up to five cycles were also run with the precursor's dose 100 times as long, and likewise with that of any co-reactant with Al or Zn. The precursor's part of a deposit is its metal, and that co-reactant's is all the rest. Unless that part was then under 4.5 atoms a nm², or under 7.5 times the usual growth, whole runs followed with the dose 10 and 100 times as long, and one that swings gives its mean. A rise from one length to the next is steep if each usual dose's length adds over 0.15 atoms a nm², and over a quarter of the usual growth. Growth doesn't count as self-limited where that part passes 45 atoms a nm² (80 for the precursor on a metal, with a co-reactant of Si or B, or with one of Al or Zn where the precursor alone deposits under 0.15) with or after a steep rise, even if it then levels off. Where the hundredfold dose gave under 45, but over 13.5 and over 22.5 times the usual growth, a dose 1,000 times as long was run too, which counts only if its own rise is steep. All those runs start from the clean face, which a longer dose can poison sooner, so a rise can be missed. The amounts are given up to 400 °C, and not for the further runs. All four functionals put every checked deposition from a halide, a carbonyl or RuO4 too far uphill, by about half of its enthalpy's mean size, so a lack of growth, or etching, may be false even where they agree.", "doubt": "The precursor's carbon has no sink in the model's main runs, so any that stays shuts the face, and limits the growth by assumption. A lack of deposition by the precursor alone, or a window's upper end, is therefore no sign that it's stable. In the other limit, if its carbon can also become graphite with no barrier, which may be too easy, the precursor alone first goes on depositing at 375 °C in rev-vdW-DF2. Only bare C atoms and chains become graphite, so any other fragments can jam the face, and delay that by over 100 K.", "rev-vdW-DF2": {"outcomes": {"50 to 250 °C": "no growth of Rh, with solid C favoured", "275 °C": "no growth of Rh", "300 to 350 °C": "self-limited growth, with solid C favoured", "375 to 650 °C": "self-limited growth"}, "°C": [100, 150, 200, 250, 300, 350, 400], "Rh in a cycle": [0, 0, 0, 0, 0.15, 1.5, 1.7], "Rh from the precursor alone, with no sink for its carbon": [0, 0, 0, 0, 0, 0, 0], "Rh from the precursor alone, if its residues can form solids, and its carbon graphite, with no barrier": [0, 0, 0, 0, 0, 0, 2.4], "C left in broken ligands by its first dose": [17, 18, 19, 19, 19, 18, 18], "at_275_°C_where_the_cycles_give_no_growth": {"left_on_each_nm2": {"I*": 4.7, "CCHCHCHC*": 3.8}, "most_limiting_step": "None was confirmed. Making Rh(MeCp)(chd)* → Rh(cyclo[CH2CHCHCHCHCH])(MeCp)* + H* ten times faster both ways raises the growth a few cycles later from 2.9e-05 to 5.9e-05, the most of 29 tried that pile up no residue, but that gain fades. Over the last 20 of 200 more cycles the mean growth is 3.1e-05 with that haste, and 2.7e-05 without. No other step was followed so long."}}, "r²SCAN+rVV10": {"outcomes": {"50 to 125 °C": "no growth of Rh, with solid C favoured", "150 °C": "no growth of Rh", "175 to 225 °C": "no growth of Rh, with solid C favoured", "250 to 300 °C": "no growth of Rh", "325 to 650 °C": "self-limited growth"}, "°C": [100, 150, 200, 250, 300, 350, 400], "Rh in a cycle": [0.041, 0, 0, 0, 0.13, 2.3, 2.1], "Rh from the precursor alone, with no sink for its carbon": [0, 0, 0, 0, 0, 0, 0], "Rh from the precursor alone, if its residues can form solids, and its carbon graphite, with no barrier": [0.013, 0, 0, 0, 0, 0, 2.7], "still_changing_in_the_last_cycle": "100 °C", "C left in broken ligands by its first dose": [18, 18, 19, 19, 19, 19, 19], "at_300_°C_where_the_cycles_give_no_growth": {"left_on_each_nm2": {"I*": 4.8, "CCHCHCHC*": 3.6, "C*": 0.12}, "most_limiting_step": "CCHCHCHC* → CHCHCHC* + C*, in the dose and purge of H2. Its barrier on the bare face is 1.68 eV. Made ten times faster both ways, it raises the growth a few cycles later from 0.13 to 1.8, the most of 24 tried that pile up no residue. Over the last 20 of 200 more cycles the mean growth is 1.8 with that haste, and 0.13 without."}}, "optB88-vdW": {"outcomes": {"50 to 300 °C": "no growth of Rh, with solid C favoured", "325 to 350 °C": "self-limited growth, with solid C favoured", "375 to 650 °C": "self-limited growth"}, "°C": [100, 150, 200, 250, 300, 350, 400], "Rh in a cycle": [0, 0, 0, 0, 0.14, 1.6, 1.9], "Rh from the precursor alone, with no sink for its carbon": [0, 0, 0, 0, 0, 0, 0], "Rh from the precursor alone, if its residues can form solids, and its carbon graphite, with no barrier": [0, 0, 0, 0, 0, 0.021, 2.7], "C left in broken ligands by its first dose": [16, 17, 19, 19, 19, 19, 18], "at_300_°C_where_the_cycles_give_no_growth": {"left_on_each_nm2": {"I*": 4.6, "CCHCHCHC*": 3.6, "C*": 0.11}, "most_limiting_step": "CCHCHCHC* → CHCHCHC* + C*, in the dose and purge of H2. Its barrier on the bare face is 1.69 eV. Made ten times faster both ways, it raises the growth a few cycles later from 0.14 to 1.2, the most of 31 tried that pile up no residue. Over the last 20 of 200 more cycles the mean growth is 1.2 with that haste, and 0.14 without."}}, "RPBE": {"outcomes": {"50 to 650 °C": "no growth of Rh"}, "°C": [100, 150, 200, 250, 300, 350, 400], "Rh in a cycle": [0, 0, 0, 0, 0, 0, 0], "Rh from the precursor alone, with no sink for its carbon": [0, 0, 0, 0, 0, 0, 0], "Rh from the precursor alone, if its residues can form solids, and its carbon graphite, with no barrier": [0, 0, 0, 0, 0, 0, 0], "C left in broken ligands by its first dose": [0, 0, 0, 0, 0, 0, 0], "at_400_°C_where_the_cycles_give_no_growth": {"left_on_each_nm2": {"I*": 1.8}, "most_limiting_step": "Rh(MeCp)(chd)* → Rh(cyclo[C(CH2)CHCHCHCH])(chd)* + H*, in the dose and purge of Rh(MeCp)(chd). Its barrier on the bare face is 0.53 eV. Made ten times faster both ways, it raises the growth a few cycles later from -8.6e-07 to 4e-06, the most of 35 tried that pile up no residue. Over the last 20 of 200 more cycles the mean growth is 4e-06 with that haste, and -8.6e-07 without."}}, "rev-vdW-DF2, if every adsorbate crowds every other": {"50 to 75 °C": "no growth of Rh", "100 to 325 °C": "no growth of Rh, with solid C favoured", "350 to 375 °C": "self-limited growth, with solid C favoured", "400 to 650 °C": "self-limited growth"}, "rev-vdW-DF2, if a metal atom can join or leave the film with one halogen, as at a kink": {"50 to 250 °C": "no growth of Rh, with solid C favoured", "275 °C": "no growth of Rh", "300 to 350 °C": "self-limited growth, with solid C favoured", "375 to 650 °C": "self-limited growth"}}, "one_simulated_cycle": {"about": "Cycle 3 of rev-vdW-DF2's simulation at 400 °C, on each nm². Only the largest amounts are given.", "doses": [{"dose": "Rh(MeCp)(chd)", "gases_given_off_less_taken_up": {"H2(g)": 6.7, "Rh(MeCp)(chd)(g)": -1.7, "C6H6(g)": 0.39, "chd(g)": 0.0058}, "left_after_its_purge": {"I*": 4.0, "CCHCHC*": 2.4, "CCHCHCHC*": 1.7}}, {"dose": "HI", "gases_given_off_less_taken_up": {"HI(g)": -69000, "H2(g)": 35000, "I2(g)": 35000, "I(g)": 19}, "left_after_its_purge": {"I*": 4.9, "CCHCHC*": 2.4, "CCHCHCHC*": 1.8}}, {"dose": "H2", "gases_given_off_less_taken_up": {"H2(g)": -29, "CH4(g)": 16, "HI(g)": 1.0, "C2H4(g)": 0.42, "C6H6(g)": 0.23}, "left_after_its_purge": {"I*": 4.0, "C*": 0.083}}]}, "simulated_window_up_to_400_°C": {"rev-vdW-DF2": "375 to 400 °C", "r²SCAN+rVV10": "325 to 400 °C", "optB88-vdW": "375 to 400 °C", "RPBE": "none", "agreement": "The functionals disagree on whether there is one.", "rev-vdW-DF2, if every adsorbate crowds every other": "400 °C", "rev-vdW-DF2, if a metal atom can join or leave the film with one halogen, as at a kink": "375 to 400 °C", "what the precursor's own deposition leaves of each window if its carbon can also become graphite with no barrier": {"rev-vdW-DF2": "none", "r²SCAN+rVV10": "325 to 375 °C", "optB88-vdW": "none"}, "caveat": "Within rev-vdW-DF2's window, a long dose of the precursor by itself favours solid C. It might go on decomposing on that solid, which the model can't show, so a real window may end far lower.", "solids_within_a_cycle": "At 400 °C rev-vdW-DF2 favours solid C after Rh(MeCp)(chd), by 1.04 eV an atom; and C after HI, by 0.61 eV an atom. The model keeps such atoms on top, for another dose to remove, so a real film may be less pure, or that solid.", "self-limited growth, without the window's other conditions": {"rev-vdW-DF2": "300 to 400 °C", "r²SCAN+rVV10": "325 to 400 °C", "optB88-vdW": "325 to 400 °C", "RPBE": "none"}}}